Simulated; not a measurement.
{"formula": "Gd4Ga2O9", "space_group": "P2_1/c", "property": "band gap and magnetic moments under pressure", "method": {"name": "r²SCAN, from cells of slightly less and more volume with the shape and atoms relaxed, at 0 K", "program": "dft", "known_error": "In our tests of r²SCAN on nine mostly stiff crystals without moments, the gap's dE/d ln V was on average 1.0 eV from the measured one and its dE/dP 7 meV per GPa, though a soft crystal's error per GPa can be many times that, and those tests say nothing of a magnet's slopes."}, "notes": ["The remaining notes are on the crystal's structure and ground state.", "The gap in r²SCAN is typically 20 to 30% too narrow, by our tests.", "r²SCAN can choose the wrong magnetic order, or give one to a crystal that really has none."], "caution": "The crystal's structure or ground state is in some doubt; see the notes after the results.", "structure": {"cell": {"a": 7.505, "b": 10.684, "c": 11.408, "beta": 108.21}, "sites": [["Gd", "4e", 0.0839, 0.1156, 0.4093], ["Gd", "4e", 0.235, 0.6141, 0.7175], ["Gd", "4e", 0.2756, 0.0953, 0.8021], ["Gd", "4e", 0.4083, 0.631, 0.0593], ["Ga", "4e", 0.0851, 0.6777, 0.3877], ["Ga", "4e", 0.4488, 0.1725, 0.122], ["O", "4e", 0.0226, 0.5221, 0.3224], ["O", "4e", 0.0342, 0.2285, 0.7487], ["O", "4e", 0.1153, 0.7378, 0.5422], ["O", "4e", 0.189, 0.0044, 0.6048], ["O", "4e", 0.317, 0.2365, 0.9726], ["O", "4e", 0.32, 0.7314, 0.3848], ["O", "4e", 0.335, 0.0016, 0.3923], ["O", "4e", 0.4326, 0.0052, 0.142], ["O", "4e", 0.4773, 0.2417, 0.7675]], "relaxed_in": "r²SCAN", "starting_structure": "a calculated one from the Materials Project"}, "values": {"gap_slope_with_pressure_meV_per_GPa": 28.8, "gap_slope_with_log_volume_eV": -3.37, "least_direct_gap_slope_with_log_volume_eV": -3.37, "log_moment_slope_with_log_volume": 0.01, "hydrostatic_bulk_modulus_GPa": 117}, "ground_state": {"method": "r²SCAN", "program": "dft", "energy_above_hull_meV_per_atom": 27, "band_gap_eV": 4.13, "magnetic_order": "antiferromagnetic", "kind_of_order_is_decided_in_this_method": false}, "notes_on_the_results": {"notes": ["With 2% less and more volume (steps of 0.02 in ln V), and the shape and atoms relaxed, in the same magnetic order, the pressure changes by +2.37 and −2.31 GPa, which is a bulk modulus of 117 GPa. Each 1% of volume changes a by 0.36%, b by 0.33% and c by 0.34%, and the angles too.", "The r²SCAN gap changes by +67 meV when squeezed and by −68 meV when stretched, so dE/d ln V is −3.37 eV and dE/dP is 28.8 meV per GPa.", "The gap stays direct, so the least direct gap has nearly the same slope.", "The integral of the spin density's size, which is 1.88 μB per atom, changes by −0.03% when squeezed and by +0.03% when stretched, so d ln m/d ln V is 0.01.", "The remaining notes are on the crystal's structure and ground state.", "The magnetic order is undecided, since the lowest states are too close to rank with confidence."]}, "run_times": {"this_property": ["r²SCAN relaxation in a fixed cell, 7 runs (60 atoms, 48 k-points, spin-polarised): from 3.1 min (4 steps) to 8.6 min (5 steps) on 16 vCPUs, summing to 38 min.", "r²SCAN single point with band energies, 3 runs (60 atoms, 48 k-points, bands at 22 k-points, spin-polarised): 86 s to 2.8 min each on 16 vCPUs, summing to 6.0 min.", "Together these used 12 vCPU-hours."]}}